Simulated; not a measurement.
{"formula": "SnBi", "space_group": "Fmmm", "property": "optical response and colour of a metal", "method": {"name": "r²SCAN+rVV10", "program": "dft", "known_error": "In our tests on 21 metals, its reflectance near 633 nm missed the measured one by 4 percentage points in the median, but by 19 to 28 in copper, TiN and AuAl₂, and in an earlier test by 38 in VN."}, "notes": ["The spectrum is that of independent particles, without local fields or spin–orbit coupling. The free electrons' damping isn't calculated, but taken as 0.1 eV. The transitions between bands are smeared by 0.1 eV, and their lifetimes, which would smooth peaks and dips, are left out.", "A reflectance is a flat surface's at normal incidence, and the colour is that of its mirror reflection in daylight. They and ε are means over polarisations. The film is free-standing and has that mean ε, and the sunlight is AM1.5G. The sphere is far smaller than the wavelength, and a value for a range is a mean over photon energy. The dip is the lowest clear local minimum from 390 to 750 nm, and its place is only rough.", "The lowest plasmon is taken as the first energy at which ε₁ rises through zero with an ε₂ under 2, or under 5 if that zero is sharp. The strongest peak of energy loss can lie far higher. Over 8 eV ε₁ often grazes zero, so the plasmon can be many eV wide, and another zero could have counted. Its energy hasn't been tested against measurement."], "caution": "The crystal's structure or ground state is in some doubt; see the notes after the results.", "values": {"unscreened_plasma_energy_of_free_electrons_eV": 7.62, "least_unscreened_plasma_energy_over_polarisations_eV": 6.31, "polarisation_of_plasmon_and_onset": "along a", "lowest_plasmon_eV": 13.93, "interband_onset_eV": null, "reflectance_percent": {"450 nm": 74, "550 nm": 73, "633 nm": 80, "650 nm": 81}, "permittivity_at_633_nm": {"ε1": -22, "ε2": 17}, "dip_in_reflectance": {"wavelength_nm": 520, "reflectance_percent": 71}, "interband_ε2": {"0.5 eV": 154, "0.75 eV": 85, "1 eV": 50, "1.25 eV": 34, "1.5 eV": 22, "2 eV": 16, "3 eV": 12, "5 eV": 4.4}, "plasmonic_quality_−ε1/ε2_at_633_nm": 1.3, "colour_CIELAB": {"L*": 89, "a*": 4, "b*": 1, "C*": 4}, "sunlight_absorbed_by_an_opaque_piece_percent": 19, "daylight_through_a_10_nm_film_percent": 21, "width_of_hyperbolic_range_eV": 0.0, "absorption_of_a_small_sphere_in_water_um2_per_um3": {"400 to 700 nm": 9.5, "700 to 1350 nm": 1.7}, "mean_interband_ε2_from_800_to_2500_nm": 61}, "structure": {"cell": {"a": 6.163, "b": 6.738, "c": 11.662}, "sites": [["Sn", "8h", 0, 0.223, 0], ["Bi", "8i", 0, 0, 0.2858]], "relaxed_in": "r²SCAN+rVV10", "starting_structure": "a calculated one from the Alexandria database"}, "ground_state": {"method": "r²SCAN+rVV10", "program": "dft", "energy_above_hull_meV_per_atom": 84, "magnetic_order": "none"}, "notes_on_the_results": {"notes": ["The free electrons' plasma energy is 7.62 eV (8.4 along a, 8.0 along b and 6.3 along c). The plasmon is given for light polarised along a, where the crystal conducts best. With the transitions between bands, the lowest plasmon lies at 13.93 eV, where that polarisation's ε₁ rises through zero and ε₂, with the free electrons' part, is 0.40.", "For light polarised along a, the ε₂ of the transitions between bands is already over 1 at 0.3 eV, the lowest energy that is looked at, so no onset is given. A clear window, in which it stays under 1 just above the plasmon, is looked for only where the plasmon lies under 5 eV.", "At 633 nm, by axis, ε is −32 + 13i along a, −20 + 11i along b and −15 + 27i along c. Depending on the polarisation, it reflects 88% along a, 82% along b and 70% along c, a contrast of 18 points.", "Between 0.5 and 5 eV, a small sphere of it in water absorbs with its most prominent peak at 4.20 eV, where its cross-section for each volume is 75 μm² per μm³ and ε is −3.6 + 3.1i for the polarisation that absorbs most. The sphere's plasmon needs ε₁ near −3.5 and a small ε₂.", "The remaining notes are on the crystal's structure and ground state.", "The crystal's relaxation began in space group Cmce with 8 atoms in the primitive cell, and ended within 0.03 Å of the higher symmetry of space group Fmmm.", "Another structure of this formula, one built by analogy in space group Fm-3m, lies 15 meV per atom below the crystal."]}, "run_times": {"this_property": ["r²SCAN+rVV10 single point with independent-particle optics (4 atoms, 512 k-points, 64 bands, k·p interpolation between the k-points): 65 s on 4 vCPUs (AMD EPYC)."]}}